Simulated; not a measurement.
{"formula": "VIr", "space_group": "Cmmm", "property": "orbital make-up of the electronic states", "method": {"name": "r²SCAN, with Löwdin's projections of the states", "program": "our DFT code", "known_error": "In our tests on 61 crystals, our DFT code and VASP agreed within 0.05 eV on a centre and 1 point on a share nine times in ten, but another choice of orbitals often changes a share by 10 to 60% of itself, and typically moves a centre by 0.1 eV, or by 0.3 for an early metal's d and 0.7 for a metal's p."}, "notes": ["Our DFT code projects the states on free atoms' orbitals, made orthogonal by Löwdin's method, and our own script averages over energy, so counts and shares are approximate.", "A shell's centre is the mean energy of the middle 80% of its filled states, over all its element's atoms, and its marks are the means around their 10% and 90% points. Its count includes its share of the bonds, so a formally empty shell has one too.", "Energies are from the Fermi level, and states are counted down to −12 eV, or −17 for V 3d. A shell may have gaps between its marks, so its centre is a mean and needn't be a level. Weight in a distant band can pull a mark far out, and the centre too.", "Densities of states are of both spins, and are converged to about 5%, except beside narrow peaks and in dips. Those at the Fermi level are averaged over about 0.1 eV, so beside a steep edge they take in its tail.", "The rest of the states lies in shells that aren't named, such as most elements' outer s, or in no orbital, as between the atoms. Most metals' empty p shells aren't projected on, so their neighbours' counts and shares take in part of that weight.", "These states are calculated without spin–orbit coupling, which would split Ir 5d."], "caution": "The crystal's structure or ground state is in some doubt; see the notes after the results.", "structure": {"cell": {"a": 5.745, "b": 6.731, "c": 2.811}, "sites": [["V", "4g", 0.2034, 0, 0], ["Ir", "4j", 0, 0.2832, 0.5]], "relaxed_in": "r²SCAN", "starting_structure": "a measured one from the Crystallography Open Database"}, "values": {"filled_shells": {"V 3d": {"electrons_per_atom": 3.9, "centre_eV": -2.25, "lower_mark_eV": -5.3, "upper_mark_eV": -0.3}, "Ir 5d": {"electrons_per_atom": 7.9, "centre_eV": -3.67, "lower_mark_eV": -5.6, "upper_mark_eV": -1.5}}, "states_at_the_fermi_level_per_eV_per_atom": 0.4, "mean_states_per_eV_per_atom_in_ranges_from_the_fermi_level": {"−1.5 to 0 eV": 0.92, "−0.3 to 0 eV": 0.72, "0 to 0.3 eV": 0.33, "0 to 1.5 eV": 1.03}, "shares_at_the_fermi_level_percent": {"V 3d": 71, "Ir 5d": 16, "the rest": 13}, "states_at_the_fermi_level_per_eV_per_atom_of_its_element": {"V 3d": 0.57, "Ir 5d": 0.13}}, "ground_state": {"method": "r²SCAN", "program": "our DFT code", "energy_above_hull_meV_per_atom": 0, "magnetic_order": "antiferromagnetic", "kind_of_order_is_decided_in_this_method": false}, "notes_on_the_results": {"notes": ["Within 1.5 eV of the Fermi level the density of states, per eV and atom and averaged over about 0.1 eV, is highest (1.70) at +1.05 eV. Within 1.5 eV of the Fermi level it is lowest (0.32) at +0.20 eV.", "The remaining notes are on the crystal's structure and ground state.", "The magnetic order is undecided, since the lowest states are too close to rank with confidence. DFT often gives a metal weak moments that the real one lacks, so this one's may not be real."]}, "run_times": {"this_property": ["Our DFT code, r²SCAN single point with density of states (4 atoms, 832 k-points, 5,175-point k-mesh for the density of states, spin-polarised): 58 s on 16 vCPUs (AMD EPYC)."]}}